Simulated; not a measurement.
{"formula": "Ag2MgSnS4", "space_group": "P-42m", "property": "point defect", "of": {"defect": "Sn on Mg's site"}, "method": {"name": "DD-RSH-CAM supercell at one k-point, with the atoms held where r²SCAN left them after a search in PBEsol, and corrected for its size", "program": "VASP 6.6.1, with our DFT code for the band gap and the permittivities, and pydefect 0.10.1 for the correction"}, "notes": ["Charges from +2 to 0 were calculated, in a supercell of 48 atoms whose images lie 10.0 Å apart. There, at one mean-value k-point, away from Γ, VASP relaxed ten defect structures with PBEsol, and then, with r²SCAN, the best at each charge that the defect held. A relaxation stops, often at its first step in the second functional, once it is predicted to gain under 4 meV more in the first or 8 meV in the second, and that gain is counted. One that runs out of steps may have up to 50 meV left. The size correction (after Kumagai and Oba) uses a static permittivity of 8.3 to 8.6 by axis.", "Only the nearest neighbours are listed, so longer bonds may be left out.", "The remaining notes are on the crystal's structure and ground state.", "r²SCAN puts Cu's and Ag's filled d levels too high, so such a compound's gap is typically 0.6 to 1.1 eV too narrow, and can close."], "caution": "Some of these results are doubtful; see the notes after them.", "values": {"host_band_gap_eV": 2.15, "stable_charges": [2, 1, 0], "further_charges_may_be_stable": true, "transition_levels": [{"charges": "+2/+1", "above_valence_band_eV": 1.22, "below_conduction_band_eV": 0.93}, {"charges": "+1/0", "above_valence_band_eV": 1.27, "below_conduction_band_eV": 0.89}]}, "structure": {"cell": {"a": 5.65, "c": 5.98}, "sites": [["Ag", "2e", 0.5, 0, 0], ["Mg", "1b", 0.5, 0.5, 0.5], ["Sn", "1c", 0, 0, 0.5], ["S", "4n", 0.2471, 0.2471, 0.2653]], "relaxed_in": "r²SCAN", "starting_structure": "a calculated one, made by putting other elements into a structure from the Materials Project or the Crystallography Open Database and relaxing it with the learned potential PET-OMat"}, "ground_state": {"method": "r²SCAN", "program": "our DFT code", "energy_above_hull_meV_per_atom": 22, "magnetic_order": "none"}, "notes_on_the_results": {"notes": ["VASP then ran DD-RSH-CAM on three of the defect's structures and on the perfect cell, with the atoms held. Those are the states that were stable in r²SCAN or might become so, and the hybrid hasn't tested any other charge. The valence-band top is the perfect cell's highest level, moved by r²SCAN's step from its k-point to the true top, and the gap of 2.2 eV is DD-RSH-CAM's by our DFT code. These values leave out spin–orbit coupling, which narrows the ground state's gap by 0.02 eV. DD-RSH-CAM's share of exact exchange falls from 100% at short range to 17% at long range, which is the inverse of the crystal's electronic permittivity, and is half way between at 0.4 Å.", "As the Fermi level rises through the gap, the defect's charge goes from +2 to +1, then 0. (+2/+1) lies 1.22 eV above the valence-band top and 0.93 eV below the conduction-band bottom. (+1/0) lies 1.27 eV above the valence-band top and 0.89 eV below the conduction-band bottom. No negative state was found to be stable in the gap.", "Counting from the valence-band top, the study from r²SCAN's energies, in HSE06's gap of 1.6 eV, has (+2/+1) at 0.77 eV; (+1/0) at 0.86 eV. That puts (+2/+1) 0.82 eV and (+1/0) 0.74 eV below HSE06's conduction-band bottom.", "At a charge of +2, it has 4 S at 2.46 Å, where Mg had 4 S at 2.46 Å. At a charge of +1, with one unpaired electron and 90% of the atoms' spin on one Sn and four S, it has 4 S at 2.60 Å, where Mg had 4 S at 2.46 Å. At a charge of 0, it has 4 S at 2.75 to 2.80 Å, where Mg had 4 S at 2.46 Å, and lies 0.3 Å off the site.", "No run was made at a negative charge, since the search stops where PBEsol shows no level of the defect's own for more electrons, so such a state isn't ruled out.", "The charge +1 is stable by only 0.03 eV, which is within this method's error, so it may not be stable at all.", "The remaining notes are on the crystal's structure and ground state.", "Another structure of this formula, one from Alexandria in space group I-4, lies 17 meV per atom below the crystal."], "on_the_method": {"known_error": "This sort of defect wasn't checked systematically, but donors' levels deeper than 0.1 eV were 0.4 eV from measured ones on average, and anion vacancies' 0.2 eV."}}, "run_times": {"this_property": ["Our DFT code, r²SCAN DFPT permittivity and Born charges with their ground state (8 atoms, 128 k-points, further k-points of its own for the field's response): 18 s on 16 vCPUs (AMD EPYC).", "Our DFT code, RPA@r²SCAN dielectric matrix at one q-point with its ground state (8 atoms, 2 k-points, 796 empty bands, 150 eV screening cutoff): 15 s on 16 vCPUs (Intel Xeon).", "Our DFT code, DD-RSH-CAM single point (8 atoms, 5×5×5 k-mesh): 29 s on 16 vCPUs (AMD EPYC).", "Our DFT code, DD-RSH-CAM's screened stand-in single point with band energies (8 atoms, 5×5×5 k-mesh, bands at 3 k-points): 1.8 min on 16 vCPUs (Intel Xeon).", "Our DFT code, r²SCAN single point (8 atoms, 48 k-points): 9 s on 4 vCPUs (Intel Xeon).", "Our DFT code, HSE06 single point with band energies (8 atoms, 5×5×5 k-mesh, bands at 3 k-points): 49 s on 16 vCPUs (AMD EPYC).", "Our DFT code, r²SCAN single point with band energies (8 atoms, 5×5×5 k-mesh, bands at 4 k-points): 13 s on 4 vCPUs (Intel Xeon).", "Our DFT code, r²SCAN DFPT Γ-point phonons, permittivity and Born charges with their ground state (8 atoms, 128 k-points, further k-points of its own for the field's response): 35 s on 16 vCPUs (AMD EPYC).", "pydefect, finite-size charge corrections, 10 runs: 2 to 4 s each on 4 vCPUs, summing to 28 s.", "Its runs, timed or not, include those on the perfect crystal, and the semilocal search for the defect's structures."]}}